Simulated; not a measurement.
{"material": "NaPd3O4", "space_group": "Pm-3n (223)", "method": "Plane-wave PAW DFT in our DFT code, on a perfect, fully ordered crystal, which may really be disordered, or stable only at another pressure or temperature. The main method, r²SCAN, relaxed it at 0 K within its space group, and searched its primitive cell for a lower electronic or magnetic state. Its Fermi surface is in r²SCAN, PBEsol, LAK (the meta-GGA of Lebeda, Aschebrock and Kümmel), HSE06 and r²SCAN with spin–orbit coupling, all from that structure and any moments, with no further search. Spin–orbit coupling is left out unless it's named. The interpolated bands were cut into sheets at a row of energies, for a thermal mean at 295 K, and Chambers's formula was summed over the electrons' semiclassical orbits on them, without magnetic breakdown. Except in any section on phonons, the scattering isn't calculated. Every state is assumed to have either the same mean free path λ or the same relaxation time, whose size then cancels from the weak-field Hall coefficient.", "definitions": "The Hall tensor R is that of E = (R B) × J, and is negative for electrons. Its mean is a third of its trace. The Hall density is 1/|eR|, from that mean, and counts the carriers only for a single round pocket. ρλ is the resistivity times an equal path, and its mean is that of the mean conductivity. The Hall mobility is the size of the mean R over the mean resistivity, so in an anisotropic metal it mixes directions. It's left out where the anisotropy is extreme, or puts it above the mobility for every choice of axes. The ballistic conductance is per area of the named plane. x lies along a, y in the plane of a and b, and z at right angles to both.", "tests": "Our tests, as shares of a Hall tensor's largest component (or of 0.5e-10 m³/C, if that is more), for assumed scattering: in the main method, finer meshes and sheets moved about 4,000 metals' tensors at 0 K by a median 0.3%, about one in 100 by over 10%, and the worst by 56%. Our own sum over the triangles stands in for the orbits where the usual sheets failed, where ρλ differs over tenfold between directions, or where the tensors at 0 and 295 K lie very far apart. In PBEsol, VASP with BoltzTraP2 repeated 131 cells of up to 8 atoms within a median 2.5% for equal paths and 5% for equal times, though a tenth were over about 20% off, and the worst 73%. The finer settings moved the mean transverse magnetoresistance at 100 T nm by a median 0.3% of itself and up to 20%, where it's over 0.001%. HSE06's k-mesh is twice as coarse as the others', and neither it nor the phonons' meshes were tested.", "lab_check": "Our Hall coefficients missed their lab check, which was fixed beforehand for equal paths. In 15 nonmagnetic compounds at room temperature, two of them silicides and none an aluminide, the main method's differed from the measured ones by a median 59%, with one sign wrong, and 5 of 14 elements' signs were wrong too. For equal times the compounds' differed by 57%, with no sign wrong. With the phonons' own scattering they differed by 39%, with no sign wrong, in the 14 that gave a value. Most of the measurements are of films or were read off figures, and three doubtful ones were left out. Other studies of three of our worst misses, which we looked for only afterwards, differ from those used by up to tenfold and lie nearer to ours, so these figures may overstate our errors up to twofold.", "series": ["Crystals in Pm-3n with 8 O, 6 Pd and 2 X in the primitive cell: Hall coefficients"], "doubts": ["Some of these results are doubtful; see the notes after them."], "with_the_phonons'_scattering": "Its phonons weren't calculated, so its stability is unchecked too.", "Hall_coefficient_at_295_K_for_assumed_scattering_1e-10_m3_C": {"r²SCAN": {"equal_mean_free_paths": 0.722, "equal_relaxation_times": 2.09}, "PBEsol": {"equal_mean_free_paths": -0.016, "equal_relaxation_times": 1.58}, "LAK": {"equal_mean_free_paths": 1.29, "equal_relaxation_times": 2.82}, "HSE06": {"equal_mean_free_paths": 0.994, "equal_relaxation_times": 2.77}, "r²SCAN with spin–orbit coupling": {"equal_mean_free_paths": 0.692, "equal_relaxation_times": 1.91}}, "its_mean_for_equal_paths": {"sign": "It's within 0.05e-10 m³/C of zero in at least one method, so its sign is unsure.", "range_across_methods_1e-10_m3_C": 1.31, "as_percent_of_their_mean_size": 180.0}, "from_that_mean": {"r²SCAN": {"sign": "as of holes", "Hall_density_1e22_per_cm3": 8.64, "Hall_density_per_atom": 0.982, "Hall_mobility_for_each_nm_of_path_cm2_V_s": 0.339}, "LAK": {"sign": "as of holes", "Hall_density_1e22_per_cm3": 4.84, "Hall_density_per_atom": 0.55, "Hall_mobility_for_each_nm_of_path_cm2_V_s": 0.59}, "HSE06": {"sign": "as of holes", "Hall_density_1e22_per_cm3": 6.28, "Hall_density_per_atom": 0.714, "Hall_mobility_for_each_nm_of_path_cm2_V_s": 0.446}, "r²SCAN with spin–orbit coupling": {"sign": "as of holes", "Hall_density_1e22_per_cm3": 9.02, "Hall_density_per_atom": 1.03, "Hall_mobility_for_each_nm_of_path_cm2_V_s": 0.319}}, "by_band_in_r²SCAN_for_equal_paths": {"about": "The bands near the Fermi level, upwards in energy, but for those with next to no part. Two that a screw axis sticks together on a face of the zone count as one.", "bands": [{"percent_of_the_conductivity": 14.2, "part_of_the_mean_Hall_coefficient_1e-10_m3_C": 1.07}, {"percent_of_the_conductivity": 42.7, "part_of_the_mean_Hall_coefficient_1e-10_m3_C": 0.769}, {"percent_of_the_conductivity": 43.1, "part_of_the_mean_Hall_coefficient_1e-10_m3_C": -1.11}]}, "magnetoresistance": {"about": "The rise of the resistivity in a field, in % and to no finer than 0.001, for equal paths. It depends only on the field times the path. A mean is over fields and currents along x, y and z. These values have no lab check.", "transverse_mean": {"r²SCAN": {"100 T nm": 1.2, "1000 T nm": 34.0}, "PBEsol": {"100 T nm": 1.4, "1000 T nm": 37.0}, "LAK": {"100 T nm": 1.1, "1000 T nm": 32.0}, "HSE06": {"100 T nm": 0.97, "1000 T nm": 31.0}, "r²SCAN with spin–orbit coupling": {"100 T nm": 0.9, "1000 T nm": 32.0}}, "longitudinal_mean": {"r²SCAN": {"100 T nm": 0.32, "1000 T nm": 4.1}, "PBEsol": {"100 T nm": 0.49, "1000 T nm": 5.4}, "LAK": {"100 T nm": 0.27, "1000 T nm": 3.9}, "HSE06": {"100 T nm": 0.21, "1000 T nm": 3.5}, "r²SCAN with spin–orbit coupling": {"100 T nm": 0.15, "1000 T nm": 2.7}}}, "Fermi_surface": {"r²SCAN": {"rho_lambda_1e-16_ohm_m2": 21.3, "mean_speed_1e5_m_s": 3.64, "ballistic_conductance_1e15_S_m2": {"(001)": 0.321, "(110)": 0.353, "(111)": 0.375}}, "PBEsol": {"rho_lambda_1e-16_ohm_m2": 20.3, "mean_speed_1e5_m_s": 2.93, "ballistic_conductance_1e15_S_m2": {"(001)": 0.35, "(110)": 0.367, "(111)": 0.387}}, "LAK": {"rho_lambda_1e-16_ohm_m2": 21.8, "mean_speed_1e5_m_s": 3.75, "ballistic_conductance_1e15_S_m2": {"(001)": 0.309, "(110)": 0.344, "(111)": 0.366}}, "HSE06": {"rho_lambda_1e-16_ohm_m2": 22.3, "mean_speed_1e5_m_s": 5.01, "ballistic_conductance_1e15_S_m2": {"(001)": 0.294, "(110)": 0.336, "(111)": 0.363}}, "r²SCAN with spin–orbit coupling": {"rho_lambda_1e-16_ohm_m2": 21.7, "mean_speed_1e5_m_s": 3.53, "ballistic_conductance_1e15_S_m2": {"(001)": 0.317, "(110)": 0.346, "(111)": 0.365}}}, "at_0_K": {"Hall_coefficient_1e-10_m3_C": {"r²SCAN": {"equal_mean_free_paths": 0.878, "equal_relaxation_times": 2.13}}, "largest_change_of_a_component_with_finer_meshes_and_sheets_in_r²SCAN": {"equal_mean_free_paths": {"1e-10_m3_C": 0.002, "percent_of_the_largest_component": 0.2}, "equal_relaxation_times": {"1e-10_m3_C": 0.007, "percent_of_the_largest_component": 0.3}}}, "copper_calculated_likewise": {"Hall_coefficient_at_295_K_1e-10_m3_C": {"with_the_phonons'_scattering": {"r²SCAN": -0.399, "PBEsol": -0.389, "RPBE": -0.477}, "equal_mean_free_paths": {"r²SCAN": -0.357, "PBEsol": -0.358, "LAK": -0.35, "HSE06": -0.375}, "equal_relaxation_times": {"r²SCAN": -0.452, "PBEsol": -0.453, "LAK": -0.444, "HSE06": -0.472}}, "transverse_magnetoresistance_at_100_T_nm_percent": {"r²SCAN": 0.027, "PBEsol": 0.027, "LAK": 0.027, "HSE06": 0.028}}, "structure_in_r²SCAN": {"conventional_cell": {"lengths_A": [5.666, 5.666, 5.666], "angles_deg": [90.0, 90.0, 90.0]}, "primitive_vectors_A": [[5.666, 0.0, 0.0], [0.0, 5.666, 0.0], [0.0, 0.0, 5.666]], "fractional_sites": [["Na", 0.0, 0.0, 0.0], ["Na", 0.5, 0.5, 0.5], ["Pd", 0.25, 0.0, 0.5], ["Pd", 0.75, 0.0, 0.5], ["Pd", 0.5, 0.25, 0.0], ["Pd", 0.5, 0.75, 0.0], ["Pd", 0.0, 0.5, 0.25], ["Pd", 0.0, 0.5, 0.75], ["O", 0.25, 0.25, 0.25], ["O", 0.75, 0.75, 0.25], ["O", 0.75, 0.25, 0.75], ["O", 0.25, 0.75, 0.75], ["O", 0.75, 0.75, 0.75], ["O", 0.25, 0.25, 0.75], ["O", 0.25, 0.75, 0.25], ["O", 0.75, 0.25, 0.25]]}, "notes_on_the_results": {"doubts": ["In HSE06 the program warned of a possible lower state, with a gap or unpaired spins, though true metals can get that warning too. None was searched for.", "In r²SCAN its bands' parts of the mean Hall coefficient for equal paths nearly cancel, so unequal scattering could change even its sign."]}, "run_times": ["r²SCAN relaxation of the crystal, with a search for lower electronic states, in our DFT code (16 atoms): 56 s on 32 vCPUs (AMD EPYC).", "r²SCAN Fermi sheets at 295 K, with their orbits in a magnetic field, in our DFT code (16 atoms): 161 s on 16 vCPUs (AMD EPYC).", "r²SCAN Fermi sheets at 0 K, with their orbits in a magnetic field, in our DFT code, 2 runs (16 atoms): 23 to 87 s each on 16 vCPUs (Intel Xeon).", "PBEsol Fermi sheets at 295 K, with their orbits in a magnetic field, in our DFT code (16 atoms): 268 s on 16 vCPUs (Intel Xeon).", "LAK Fermi sheets at 295 K, with their orbits in a magnetic field, in our DFT code (16 atoms): 50 s on 16 vCPUs (Intel Xeon).", "HSE06 Fermi sheets at 295 K, with their orbits in a magnetic field, in our DFT code (16 atoms): 290 s on 16 vCPUs (Intel Xeon).", "r²SCAN with spin–orbit coupling Fermi sheets at 295 K, with their orbits in a magnetic field, in our DFT code (16 atoms): 107 s on 16 vCPUs (Intel Xeon)."]}